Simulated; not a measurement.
{"formula": "La2FeNiSi4", "space_group": "Amm2", "property": "magnetic ground state among collinear orders", "method": {"name": "r²SCAN", "program": "dft", "known_error": "On metals of V to Ni other than oxides and halides in our tests, it told rightly whether a magnet has a net moment or is an antiferromagnet in 82 of 96, made strong magnets' net moments 14% too large on average, and gave moments to 13 of 22 that have no magnetic order. Its competing phases and elements may have used any of our builds. Put on one zero, their energies agreed within 0.13 meV per atom in nine of ten, but about one magnetic run in fifty ended in another state."}, "notes": ["The moments are spins alone, and a site's is that within a sphere whose radius is about 0.4 of its atom's shortest bond.", "r²SCAN puts the magnetic metals Cr, Fe and Co too low in energy beside many of their compounds, so one that has been made can seem unstable, most of all where that element is among its competing phases.", "Plain r²SCAN's moments in the antiferromagnetic metals that we tested were about right where the measured ones are large, but 1 to 2 μB too high where those are about 2 μB or less. Plain r²SCAN also gives moments, small or large, to many metals that have no magnetic order."], "caution": "Some of these results are doubtful; see the notes after them.", "values": {"magnetic_order": "antiferromagnetic", "kind_of_order_is_decided_in_this_method": true, "net_moment_μB_per_formula_unit": 0.0, "site_moments_μB": {"Fe": [2.08, -2.08]}, "list_of_orders": [{"order": "the ground state's order (spins opposed in all of the Fe–Fe pairs at 4.08 Å, all at 4.23 Å and half at 8.75 Å)", "energy_meV_per_magnetic_atom": -42}, {"order": "spins opposed in none of the Fe–Fe pairs at 4.08 Å, none at 4.23 Å and all at 8.75 Å", "energy_meV_per_magnetic_atom": -4.0}, {"order": "parallel spins", "energy_meV_per_magnetic_atom": 0}, {"order": "spins opposed in all of the Fe–Fe pairs at 4.08 Å, none at 4.23 Å and none at 8.75 Å", "energy_meV_per_magnetic_atom": 49}]}, "structure": {"cell": {"a": 4.085, "b": 4.226, "c": 16.977}, "sites": [["La", "2a", 0, 0, 0], ["La", "2b", 0.5, 0, 0.2125], ["Fe", "2a", 0, 0, 0.3558], ["Ni", "2b", 0.5, 0, 0.8564], ["Si", "2a", 0, 0, 0.6434], ["Si", "2a", 0, 0, 0.7926], ["Si", "2b", 0.5, 0, 0.4198], ["Si", "2b", 0.5, 0, 0.5679]], "relaxed_in": "r²SCAN", "starting_structure": "a calculated one from the Open Quantum Materials Database"}, "ground_state": {"method": "r²SCAN", "program": "dft", "energy_above_hull_meV_per_atom": 38}, "notes_on_the_results": {"notes": ["By their coarse meshes of k-points, the list's energies can be several meV off.", "Spins are opposed in all of the Fe–Fe pairs at 4.08 Å and in all at 4.23 Å. The spins form alternating (111) layers, 2.9 Å apart.", "This is the lowest state found from 11 collinear starts. The list's distances and energies, per Fe, are from rougher runs with fewer k-points, on the structure relaxed from parallel spins. With the two compared states relaxed and with the full k-points, this state lies 39 meV per Fe below parallel spins. The list leaves out further states, from +59 up."]}}